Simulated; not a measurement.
{"formula": "Ca11InSb9", "space_group": "Iba2", "property": "band gap under pressure", "method": {"name": "r²SCAN+rVV10, from cells of slightly less and more volume with the shape and atoms relaxed, at 0 K", "program": "dft", "known_error": "In our tests of r²SCAN on nine mostly stiff crystals without moments, the gap's dE/d ln V was on average 1.0 eV from the measured one and its dE/dP 7 meV per GPa, though a soft crystal's error per GPa can be many times that."}, "notes": ["The slopes leave out spin–orbit coupling, which can change them.", "The remaining notes are on the crystal's structure and ground state.", "Without spin–orbit coupling, a narrow gap in r²SCAN+rVV10 of a compound of Sb, Te, Hg or Tl can be too wide as well as too narrow."], "structure": {"cell": {"a": 11.833, "b": 12.521, "c": 16.728}, "sites": [["Ca", "4a", 0, 0, 0], ["Ca", "8c", 0.073, 0.2779, 0.0173], ["Ca", "8c", 0.088, 0.2733, 0.3351], ["Ca", "8c", 0.1632, 0.1765, 0.6763], ["Ca", "8c", 0.1836, 0.4431, 0.8039], ["Ca", "8c", 0.1826, 0.447, 0.5463], ["In", "4a", 0, 0, 0.2833], ["Sb", "4b", 0, 0.5, 0.424], ["Sb", "8c", 0.0356, 0.3914, 0.1784], ["Sb", "8c", 0.1352, 0.1189, 0.1705], ["Sb", "8c", 0.1512, 0.1431, 0.8664], ["Sb", "8c", 0.1753, 0.1769, 0.4938]], "relaxed_in": "r²SCAN+rVV10", "starting_structure": "a calculated one from the Materials Project"}, "values": {"gap_slope_with_pressure_meV_per_GPa": -33.6, "gap_slope_with_log_volume_eV": 1.38, "least_direct_gap_slope_with_log_volume_eV": 1.14, "hydrostatic_bulk_modulus_GPa": 41.0}, "ground_state": {"method": "r²SCAN+rVV10", "program": "dft", "energy_above_hull_meV_per_atom": 0, "band_gap_eV": 1.12, "band_gap_with_spin_orbit_eV": 1.03, "magnetic_order": "none"}, "notes_on_the_results": {"notes": ["With 2% less and more volume (steps of 0.02 in ln V), and the shape and atoms relaxed, the pressure changes by +0.86 and −0.78 GPa, which is a bulk modulus of 41.0 GPa. Each 1% of volume changes a by 0.29%, b by 0.41% and c by 0.29%.", "The r²SCAN+rVV10 gap changes by −27 meV when squeezed and by +28 meV when stretched, so dE/d ln V is 1.38 eV and dE/dP is −33.6 meV per GPa.", "The least direct gap changes by −23 meV when squeezed and by +23 meV when stretched, so its dE/d ln V is 1.14 eV and its dE/dP is −27.9 meV per GPa."]}, "run_times": {"this_property": ["r²SCAN+rVV10 relaxation in a fixed cell, 6 runs (42 atoms, 45 k-points): from 79 s (3 steps) to 2.4 min (4 steps) on 16 vCPUs, summing to 12 min.", "r²SCAN+rVV10 single point with band energies, 3 runs (42 atoms, 2×2×2 k-mesh, bands at 16 k-points): 32 to 45 s each on 16 vCPUs (AMD EPYC), summing to 1.8 min.", "Together these used 3.6 vCPU-hours."]}}